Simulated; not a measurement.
{"formula": "Zn2AlCr3S8", "space_group": "R-3m", "property": "phonon spectrum", "method": {"name": "harmonic phonons by finite displacements in r²SCAN", "program": "The DFT code for the forces and phonopy 4.13 for the interpolation, with our own scripts for the force constants and sums", "known_error": "In our tests of r²SCAN on magnetic insulators, mostly with a U, the highest optical frequency at Γ, without any longitudinal shift, was typically 1% from the measured one and at worst 35% (17 crystals), and the entropy, which lacks the spins' part, up to 22% too low (4)."}, "notes": ["The force constants are from frozen waves at 4 distinct wavevectors, on a superlattice that is at least 14 Å across.", "The LO–TO splitting is from Born charges and ε∞ found by perturbation theory with PBEsol+U, on the crystal as relaxed in PBEsol+U, with a U of 2.8 eV on Cr, so the longitudinal modes and the highest frequency are less sure than the rest.", "The optical frequencies at Γ are without the shift of the longitudinal modes.", "The sums over the modes are given whether or not the crystal survives to each temperature, and leave out anharmonicity, thermal expansion and the spins' part.", "An instability between the calculated wavevectors could be missed, as could a weak one to a uniform strain.", "The Debye temperature is that of a Debye spectrum with the same mean frequency, and can lie far from the usual one, which rests on the sound waves.", "The dispersion's lines are in the reciprocal axes of the conventional cell, and run from Γ up to the wave that doubles the primitive cell. A point with * is interpolated, which is least sure for the lowest branches, and can make a real mode imaginary. At ζ = 0 the longitudinal modes have their shift for that direction.", "Wavevectors q are in the reciprocal axes of the conventional cell.", "The remaining notes are on the crystal's structure and ground state.", "r²SCAN can choose the wrong magnetic order, or give one to a crystal that really has none."], "caution": "The crystal's structure or ground state is in some doubt; see the notes after the results.", "structure": {"cell": {"a": 7.076, "c": 17.315}, "sites": [["Zn", "6c", 0, 0, 0.3756], ["Al", "3a", 0, 0, 0], ["Cr", "9d", 0.5, 0, 0.5], ["S", "6c", 0, 0, 0.2407], ["S", "18h", 0.1538, 0.8462, 0.0863]], "relaxed_in": "r²SCAN", "starting_structure": "a guess, made by putting other elements into another crystal's structure, and relaxing or resizing it with learned potentials"}, "values": {"has_imaginary_modes": false, "highest_frequency_cm-1": 420, "optical_frequencies_at_gamma_cm-1": [126, 126, 128, 131, 132, 132, 141, 142, 142, 208, 208, 230, 230, 245, 254, 254, 258, 265, 265, 289, 289, 295, 306, 306, 309, 320, 320, 320, 327, 327, 339, 345, 345, 346, 370, 389, 389, 393, 406], "highest_longitudinal_frequency_at_gamma_cm-1": 411, "frequencies_at_zone_boundary_cm-1": {"q = (0, 0, 3/2)": [76, 76, 99, 99, 127, 130, 130, 131, 137, 179, 184, 184, 205, 205, 208, 234, 234, 257, 257, 264, 268, 268, 272, 294, 295, 295, 306, 306, 316, 316, 327, 327, 329, 334, 349, 349, 359, 359, 366, 388, 399, 420], "q = (1/2, 0, 1/2)": [80, 81, 98, 99, 125, 127, 130, 133, 142, 175, 184, 185, 187, 191, 197, 234, 243, 243, 248, 260, 280, 280, 287, 289, 290, 304, 306, 308, 315, 315, 324, 329, 330, 344, 345, 349, 361, 366, 373, 386, 386, 418], "q = (0, 1/2, 1)": [97, 97, 113, 115, 127, 128, 130, 134, 176, 178, 178, 179, 183, 194, 198, 209, 240, 242, 246, 258, 275, 284, 289, 291, 292, 304, 307, 308, 312, 315, 325, 330, 341, 343, 346, 358, 366, 369, 373, 377, 379, 391]}, "dispersion_cm-1": {"(ζ, 0, 0)": {"ζ = 0": [0, 0, 0, 126, 128, 129, 131, 132, 132, 141, 142, 143, 208, 209, 230, 230, 245, 254, 254, 258, 265, 266, 289, 289, 295, 306, 306, 309, 320, 320, 320, 327, 339, 345, 345, 346, 347, 370, 389, 393, 404, 406], "ζ = 3/4*": [71, 88, 105, 120, 122, 127, 127, 139, 147, 148, 160, 184, 198, 210, 222, 231, 232, 251, 254, 259, 264, 276, 277, 294, 299, 301, 304, 307, 315, 315, 324, 327, 331, 339, 349, 355, 360, 366, 372, 385, 395, 408], "ζ = 3/2": [97, 97, 113, 115, 127, 128, 130, 134, 176, 178, 178, 179, 183, 194, 198, 209, 240, 242, 246, 258, 275, 284, 289, 291, 292, 304, 307, 308, 312, 315, 325, 330, 341, 343, 346, 358, 366, 369, 373, 377, 379, 391]}, "(ζ, ζ, 0)": {"ζ = 0": [0, 0, 0, 126, 128, 129, 131, 132, 132, 141, 142, 143, 208, 209, 230, 230, 245, 254, 254, 258, 265, 266, 289, 289, 295, 306, 306, 309, 320, 320, 320, 327, 339, 345, 345, 346, 347, 370, 389, 393, 404, 406], "ζ = 1/3*": [95, 100, 109, 112, 122, 127, 130, 138, 155, 164, 173, 175, 190, 203, 209, 223, 230, 243, 254, 257, 268, 281, 285, 292, 297, 305, 308, 308, 309, 317, 325, 329, 341, 344, 350, 352, 356, 362, 376, 381, 387, 400], "ζ = 1/2": [97, 97, 113, 115, 127, 128, 130, 134, 176, 178, 178, 179, 183, 194, 198, 209, 240, 242, 246, 258, 275, 284, 289, 291, 292, 304, 307, 308, 312, 315, 325, 330, 341, 343, 346, 358, 366, 369, 373, 377, 379, 391]}, "(0, 0, ζ)": {"ζ = 0": [0, 0, 0, 126, 126, 129, 131, 132, 132, 141, 142, 142, 208, 208, 230, 230, 245, 254, 254, 262, 265, 265, 289, 289, 295, 306, 306, 309, 320, 320, 321, 327, 327, 345, 345, 346, 364, 389, 389, 389, 393, 411], "ζ = 3/4*": [47, 47, 95, 116, 116, 129, 129, 130, 136, 141, 162, 162, 209, 209, 234, 234, 247, 253, 256, 256, 265, 265, 283, 291, 291, 302, 308, 308, 315, 315, 318, 327, 327, 345, 345, 346, 365, 377, 377, 388, 396, 415], "ζ = 3/2": [76, 76, 99, 99, 127, 130, 130, 131, 137, 179, 184, 184, 205, 205, 208, 234, 234, 257, 257, 264, 268, 268, 272, 294, 295, 295, 306, 306, 316, 316, 327, 327, 329, 334, 349, 349, 359, 359, 366, 388, 399, 420]}}, "density_of_states": {"bin_width_cm-1": 25, "percent_of_modes": [0, 0, 1, 3, 7, 10, 5, 5, 5, 7, 8, 9, 14, 10, 8, 6, 2]}, "mean_frequency_cm-1": 254, "mean_frequency_by_element_cm-1": {"Zn": 151, "Al": 285, "Cr": 242, "S": 280}, "debye_temperature_of_the_mean_frequency_K": 486, "widest_gap_cm-1": 0, "zero_point_energy_meV_per_atom": 47.2, "vibrational_free_energy_meV_per_atom": {"50 K": 47, "100 K": 45, "200 K": 34, "298 K": 14, "600 K": -88, "1000 K": -282}, "vibrational_entropy_J_per_K_mol_atoms": {"50 K": 1.2, "100 K": 5.5, "200 K": 15.7, "298 K": 23.8, "600 K": 40.0, "1000 K": 52.5}, "isochoric_heat_capacity_J_per_K_mol_atoms": {"50 K": 3.1, "100 K": 10.1, "200 K": 18.7, "298 K": 21.8, "600 K": 24.1, "1000 K": 24.6}, "isochoric_specific_heat_at_298_K_J_per_g_K": 0.535, "mean_on_site_force_constant_N_per_m": {"Zn": 105, "Al": 143, "Cr": 204, "S": 160}, "rms_displacement_along_one_axis_at_298_K_Å": {"Zn": 0.088, "Al": 0.083, "Cr": 0.072, "S": 0.076}, "rms_displacement_along_one_axis_at_0_K_Å": {"Zn": 0.045, "Al": 0.051, "Cr": 0.041, "S": 0.047}, "rms_displacement_by_axis_at_298_K_Å": {"Zn": {"c": 0.088, "perpendicular to c": 0.088}, "Al": {"c": 0.078, "perpendicular to c": 0.086}, "Cr": {"c": 0.072, "perpendicular to c": 0.072}, "S": {"c": 0.076, "perpendicular to c": 0.076}}}, "ground_state": {"method": "r²SCAN", "program": "dft", "energy_above_hull_meV_per_atom": 0, "magnetic_order": "antiferromagnetic"}, "notes_on_the_results": {"notes": ["The zone's boundary is listed only where a wave doubles the cell. The softest mode there has 42% of its kinetic energy on S, 38% on Cr and 20% on Zn, and moves the atoms mostly perpendicular to c.", "The spectrum has no gap wider than 6 cm⁻¹.", "The forces are those of its calculated antiferromagnetic order at 0 K.", "The remaining notes are on the crystal's structure and ground state.", "Without a U, the gap in r²SCAN of a compound with moments on an open d shell can be several times too narrow."]}, "run_times": {"this_property": ["r²SCAN single point, 49 runs (spin-polarised): from 17 s (28 atoms, 64 k-points) to 67 s (56 atoms, 32 k-points) on 16 vCPUs (AMD EPYC), summing to 38 min.", "PBEsol+U single point (28 atoms, 25 k-points, spin-polarised): 14 s on 4 vCPUs (AMD EPYC).", "PBEsol+U single point (28 atoms, 108 k-points, spin-polarised): 11 s on 16 vCPUs (AMD EPYC).", "PBEsol+U relaxation (28 atoms, 25 k-points, spin-polarised, 5 steps): 11 s on 16 vCPUs (AMD EPYC).", "PBEsol+U single point with band energies, 2 runs (28 atoms, 108 k-points, spin-polarised): 17 s (bands at 19 k-points) and 22 s (bands at 27 k-points) on 16 vCPUs (AMD EPYC).", "PBEsol+U DFPT permittivity and Born charges with their ground state (28 atoms, 32 k-points, further k-points of its own for the field's response, spin-polarised): 96 s on 16 vCPUs (AMD EPYC).", "phonopy, phonon spectrum and thermal properties from given force constants (14 atoms): 4 s on 4 vCPUs (Intel Xeon).", "phonopy, phonon density of states from given force constants (14 atoms): 2 s on 4 vCPUs (Intel Xeon).", "phonopy, phonon dispersion from given force constants (14 atoms): 1 s on 4 vCPUs (Intel Xeon).", "Together these used 11 vCPU-hours."]}}